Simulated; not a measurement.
{"formula": "RhSbS", "space_group": "P2_13", "property": "surface energy and band edges", "of": {"face": "(2 1 0)", "termination": "S, with S at 0.08 Å and 2 Rh at 0.46 Å beneath it as cut"}, "method": {"name": "r²SCAN on a slab, with HSE06 for the band edges that are marked so", "program": "our DFT code", "known_error": "In our tests on ten faces, ionisation energies were on average 0.4 eV off in HSE06 and 0.8 in r²SCAN, and up to 1.1 and 1.7 too low (MgO), and seven faces' affinities 0.3 and 0.4 eV off on average, and up to 0.9 and 1.2; the surface energy is untested."}, "notes": ["The band edges given are the crystal's own.", "The surface stress is rough: in our test on one face of a metal, it went from 0.8 to 1.9 N/m with the mesh and the thickness.", "The cut breaks 7.3 Rh–Sb (2.59 Å), 4.9 Rh–S (2.47 Å) and 2.4 Sb–S (2.50 Å) bonds per nm², for the two new faces together.", "The slab is bare and stoichiometric. A learned potential (PET-OMat) chose its cut and starting positions, from which r²SCAN relaxed it, with its middle held. A reconstruction may have been missed.", "The values leave out spin–orbit coupling."], "caution": "Some of these results are doubtful; see the notes after them.", "structure": {"cell": {"a": 6.07}, "sites": [["Rh", "4a", 0.261, 0.261, 0.261], ["Sb", "4a", 0.6296, 0.6296, 0.6296], ["S", "4a", 0.8674, 0.8674, 0.8674]], "relaxed_in": "r²SCAN", "starting_structure": "a calculated one from the Materials Project", "slab": {"atoms": 72, "thickness_A": 16.3, "surface_cell": {"a": 6.07, "b": 13.57, "gamma": 90.0}}}, "values": {"surface_energy_J_per_m2": 1.46, "ionisation_energy_eV": 5.38, "electron_affinity_eV": 4.28, "ionisation_energy_hse06_eV": 5.6, "electron_affinity_hse06_eV": 4.09, "work_function_eV": 4.99, "gap_at_face_eV": 0.0, "tensile_surface_stress_averaged_over_directions_N_per_m": 1.0, "outer_atoms_move_out_from_slab_middle_A": {"S": -0.16}}, "ground_state": {"method": "r²SCAN", "program": "our DFT code", "energy_above_hull_meV_per_atom": 0, "magnetic_order": "none"}, "notes_on_the_results": {"notes": ["The face has states of its own at the Fermi level. Moments or a larger reconstruction could open a gap and lower the energy.", "The band edges in HSE06 rest on its gap for the crystal, of 1.50 eV. In our tests on eight semiconductors of Ru or Ir, HSE06's gaps were 0.3 eV wider than measured on average, and r²SCAN's were the nearer in six.", "HSE06 was run on a mesh that is coarse for a slab with no gap, so its band edges are less sure.", "Another cut of this face gives 1.35 J/m².", "The remaining notes are on the crystal's structure and ground state.", "Only estimates put some other structures of this formula higher, so one may still be lower. They rest partly on a stored DFT result in VASP's r²SCAN+D3, shifted by a fit to the scale of our DFT code's r²SCAN, and partly on a structure that a learned potential relaxed, and DFT didn't.", "Without spin–orbit coupling, a narrow gap in r²SCAN of a compound of Sb, Te, Hg or Tl can be too wide as well as too narrow."]}, "run_times": {"this_property": ["The learned potential PET-OMat, first guess at the structure, which DFT may not use (12 atoms): 7 s on 4 vCPUs (AMD EPYC).", "The learned potential PET-OMat, screening and relaxations of candidate slabs, 3 runs (at most 128 atoms): from 69 s (1 face) to 3.8 min (8 faces) on 16 vCPUs (AMD EPYC), summing to 6.4 min.", "Our DFT code, r²SCAN relaxation in a fixed cell, 11 runs (cell with vacuum): from 16 s (24 atoms, 9 k-points, 5 steps) to 2.2 min (72 atoms, 18 k-points, 6 steps) on 16 vCPUs (AMD EPYC), summing to 11 min.", "Our DFT code, r²SCAN single point, 12 runs (cell with vacuum): from 13 s (24 atoms, 25 k-points) to 2.2 min (72 atoms, 36 k-points) on 16 vCPUs (AMD EPYC), summing to 8.9 min.", "Our DFT code, r²SCAN single point, 7 runs: from 15 s (12 atoms, 150 k-points) to 1.8 min (12 atoms, 864 k-points) on 4 vCPUs (AMD EPYC), summing to 4.2 min.", "Our DFT code, r²SCAN single point with band energies, 5 runs (cell with vacuum): from 40 s (36 atoms, 25 k-points, bands at 16 k-points) to 3.1 min (72 atoms, 36 k-points, bands at 14 k-points) on 16 vCPUs (AMD EPYC), summing to 9.1 min.", "Our DFT code, r²SCAN single point with band energies, 2 runs (12 atoms, bands at 1 k-point): 5 s (32 k-points) and 8 s (5×5×5 k-mesh) on 4 vCPUs (AMD EPYC).", "Our DFT code, HSE06 single point with band energies, 2 runs (12 atoms, 5×5×5 k-mesh): 33 s (bands at 1 k-point) and 62 s (bands at 3 k-points) on 16 vCPUs (AMD EPYC).", "Our DFT code, HSE06 single point, 5 runs (cell with vacuum): from 50 s (24 atoms, 9 k-points) to 5.9 min (48 atoms, 8 k-points) on 16 vCPUs (AMD EPYC), summing to 14 min.", "Together these used 14 vCPU-hours.", "These runs were for 5 cuts of its faces together."]}}